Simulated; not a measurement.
{"formula": "Mn4CoNi3Ge4", "space_group": "Pm", "property": "orbital make-up of the electronic states", "method": {"name": "r²SCAN, with Löwdin's projections of the states", "program": "our DFT code", "known_error": "In our tests on 61 crystals, our DFT code and VASP agreed within 0.05 eV on a centre and 1 point on a share nine times in ten, but another choice of orbitals often changes a share by 10 to 60% of itself, and typically moves a centre by 0.1 eV, or by 0.3 for an early metal's d and 0.7 for a metal's p."}, "notes": ["Our DFT code projects the states on free atoms' orbitals, made orthogonal by Löwdin's method, and our own script averages over energy, so counts and shares are approximate.", "A shell's centre is the mean energy of the middle 80% of its filled states, over all its element's atoms, and its marks are the means around their 10% and 90% points. Its count includes its share of the bonds, so a formally empty shell has one too.", "Energies are from the Fermi level, and states are counted down to −12 eV, or −17 for Ge 4s and Ge 4p. A shell may have gaps between its marks, so its centre is a mean and needn't be a level. Weight in a distant band can pull a mark far out, and the centre too.", "Densities of states are of both spins, and are converged to about 5%, except beside narrow peaks and in dips. Those at the Fermi level are averaged over about 0.1 eV, so beside a steep edge they take in its tail.", "The rest of the states lies in shells that aren't named, such as most elements' outer s, or in no orbital, as between the atoms. Most metals' empty p shells aren't projected on, so their neighbours' counts and shares take in part of that weight.", "The remaining notes are on the crystal's structure and ground state.", "r²SCAN puts the magnetic metals Cr, Fe and Co too low in energy beside many of their compounds, so one that has been made can seem unstable, most of all where that element is among its competing phases.", "r²SCAN can give a metal moments that are too large, or that the real one lacks, and can choose the wrong order.", "r²SCAN's large moments on Mn made several metals' volumes over 5% too large in our tests."], "caution": "The crystal's structure or ground state is in some doubt; see the notes after the results.", "values": {"filled_shells": {"Mn 3d": {"electrons_per_atom": 5.6, "centre_eV": -3.13, "lower_mark_eV": -4.9, "upper_mark_eV": -1.2}, "Co 3d": {"electrons_per_atom": 8.0, "centre_eV": -2.11, "lower_mark_eV": -4.1, "upper_mark_eV": -0.8}, "Ni 3d": {"electrons_per_atom": 8.9, "centre_eV": -2.35, "lower_mark_eV": -4.1, "upper_mark_eV": -1.1}, "Ge 4s": {"electrons_per_atom": 1.5, "centre_eV": -9.83, "lower_mark_eV": -11.3, "upper_mark_eV": -5.0}, "Ge 4p": {"electrons_per_atom": 3.4, "centre_eV": -4.15, "lower_mark_eV": -6.4, "upper_mark_eV": -1.1}}, "states_at_the_fermi_level_per_eV_per_atom": 0.39, "mean_states_per_eV_per_atom_in_ranges_from_the_fermi_level": {"−1.5 to 0 eV": 0.68, "−0.3 to 0 eV": 0.42, "0 to 0.3 eV": 0.44, "0 to 1.5 eV": 0.56}, "shares_at_the_fermi_level_percent": {"Mn 3d": 34, "Ni 3d": 24, "Ge 4p": 21, "Co 3d": 12, "Ge 4s": 2, "the rest": 6}, "states_at_the_fermi_level_per_eV_per_atom_of_its_element": {"Mn 3d": 0.39, "Co 3d": 0.58, "Ni 3d": 0.37, "Ge 4s": 0.027, "Ge 4p": 0.24}}, "structure": {"cell": {"a": 6.019, "b": 3.739, "c": 7.087, "beta": 89.95}, "sites": [["Mn", "1a", 0, 0, 0], ["Mn", "1a", 0.5037, 0, 0.1415], ["Mn", "1b", 0.0579, 0.5, 0.6434], ["Mn", "1b", 0.5651, 0.5, 0.5022], ["Co", "1a", 0.8738, 0, 0.3818], ["Ni", "1a", 0.3794, 0, 0.7642], ["Ni", "1b", 0.1805, 0.5, 0.2646], ["Ni", "1b", 0.6703, 0.5, 0.8831], ["Ge", "1a", 0.2652, 0, 0.4483], ["Ge", "1a", 0.7646, 0, 0.6994], ["Ge", "1b", 0.2878, 0.5, 0.9483], ["Ge", "1b", 0.7969, 0.5, 0.1964]], "relaxed_in": "r²SCAN", "starting_structure": "a calculated one from the Materials Project"}, "ground_state": {"method": "r²SCAN", "program": "our DFT code", "energy_above_hull_meV_per_atom": 25, "magnetic_order": "antiferromagnetic", "kind_of_order_is_decided_in_this_method": false}, "notes_on_the_results": {"notes": ["Within 1.5 eV of the Fermi level the density of states, per eV and atom and averaged over about 0.1 eV, is highest (1.15) at the lower end of that range. Within 1.5 eV of the Fermi level it is lowest (0.36) at −0.10 eV.", "The remaining notes are on the crystal's structure and ground state.", "The magnetic order is undecided, since the lowest states are too close to rank with confidence."]}, "run_times": {"this_property": ["Our DFT code, r²SCAN single point with density of states (24 atoms, 150 k-points, 1,080-point k-mesh for the density of states, spin-polarised): 7.6 min on 16 vCPUs (AMD EPYC)."]}}